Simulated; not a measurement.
{"material": "amorphous Si₆₀Ca₄₀ oxide", "nominal_atomic_percent": {"Ca": 15.38, "O": 61.54, "Si": 23.08}, "how_its_cells_were_made": "The learned potential PET-MAD-S 1.6 cooled 6 melts of about 100 atoms (starting temperature 3500 to 4300 K) at 76 to 94 K/ps, with its pressure corrected to DFT's, to 45% of their starting temperature, and then to 300 K in a few ps. VASP, in r²SCAN+rVV10 without spin, then relaxed each glass's atoms and volume at 0 K. Springs kept the hot anions from pairing. So fast a quench leaves more disorder than a real glass has, and the composition may really crystallise or unmix.", "cell": "Number 2 of 6. One cell's values scatter about the glass's.", "atoms_in_the_cell": {"Ca": 16, "O": 62, "Si": 23}, "structure": {"method": "A learned potential's quench, last relaxed in r²SCAN+rVV10 by our DFT code.", "cubic_cell_side_angstrom": 11.112, "positions_angstrom": {"Ca": [[10.81, 2.75, 4.57], [1.56, 4.83, 0.26], [6.62, 1.19, 6.27], [2.17, 5.69, 3.55], [7.4, 3.84, 3.99], [1.92, 4.57, 6.78], [8.83, 10.6, 10.48], [9.01, 6.17, 8.41], [2.69, 1.03, 5.16], [2.15, 10.94, 10.38], [10.32, 0.76, 7.68], [9.23, 4.41, 1.18], [3.25, 8.02, 0.74], [6.79, 7.53, 10.93], [10.56, 8.21, 2.59], [4.29, 6.42, 8.84]], "O": [[1.94, 3.77, 2.1], [4.22, 4.43, 3.51], [1.4, 1.52, 0.82], [7.17, 10.65, 4.6], [5.99, 9.58, 7.88], [9.47, 4.67, 3.59], [5.03, 7.47, 4.27], [1.5, 8.84, 10.47], [1.87, 9.22, 5.59], [9.38, 5.26, 6.22], [6.78, 9.85, 10.4], [3.2, 10.33, 3.69], [11.0, 9.71, 7.55], [5.69, 2.57, 4.76], [1.31, 1.7, 3.53], [6.0, 2.61, 8.23], [7.62, 8.46, 6.09], [5.47, 5.03, 5.55], [0.56, 4.87, 4.96], [5.49, 10.79, 2.61], [0.08, 0.85, 9.83], [3.56, 1.47, 2.35], [8.42, 10.95, 6.79], [7.26, 7.39, 8.54], [10.98, 6.36, 1.05], [9.54, 8.55, 0.41], [8.34, 3.91, 8.18], [10.83, 3.37, 11.07], [2.25, 6.37, 9.9], [8.32, 1.39, 9.06], [8.48, 2.77, 5.74], [3.13, 6.2, 5.65], [9.84, 0.89, 3.53], [9.6, 9.73, 4.73], [1.97, 7.96, 3.06], [3.62, 5.84, 1.51], [3.2, 3.22, 5.54], [3.84, 4.37, 8.06], [10.84, 7.1, 9.55], [5.3, 7.29, 6.84], [5.68, 5.56, 10.42], [10.31, 7.11, 4.39], [7.18, 8.59, 3.09], [8.76, 6.13, 10.75], [3.34, 10.28, 1.03], [0.6, 10.07, 3.46], [3.32, 1.83, 8.36], [2.35, 10.58, 7.8], [4.44, 10.93, 9.31], [4.49, 0.39, 6.5], [4.7, 8.35, 9.9], [6.25, 5.95, 2.63], [7.19, 3.37, 10.49], [8.01, 10.91, 2.05], [5.28, 8.08, 1.56], [9.87, 1.03, 0.88], [5.61, 3.88, 1.39], [8.26, 2.57, 2.29], [10.74, 3.14, 7.08], [4.53, 3.14, 10.29], [1.78, 7.94, 7.91], [0.24, 0.62, 5.6]], "Si": [[1.32, 7.63, 9.46], [5.75, 4.04, 10.9], [1.98, 9.26, 3.97], [4.6, 3.71, 4.94], [5.5, 9.68, 9.46], [7.5, 2.73, 9.02], [6.91, 10.22, 3.05], [5.9, 7.56, 2.91], [3.76, 0.3, 7.89], [2.06, 2.18, 2.22], [10.69, 10.91, 4.42], [8.27, 9.9, 5.64], [9.26, 3.68, 6.8], [11.08, 1.79, 0.01], [10.21, 5.59, 4.73], [3.91, 10.98, 2.32], [6.6, 8.19, 7.33], [4.68, 6.5, 5.55], [10.04, 7.09, 11.05], [4.41, 3.02, 8.67], [1.37, 9.36, 7.16], [8.92, 1.15, 2.21], [4.85, 5.08, 2.17]]}}, "density": {"method": "The volume that VASP's r²SCAN+rVV10 gave after the learned potential's quench.", "known_error": "It was 4% from the measured density (root mean square) in 45 oxide glasses and dense films.", "g_per_cm3": 2.76}, "thermal_conductivity": {"method": "Calculated by the harmonic theory of Allen and Feldman, in r²SCAN+rVV10 without spin, by our plane-wave PAW DFT code. That relaxed the cell's atoms again at its volume, to 0.003 eV/Å, and found its force constants by perturbation theory, at 500 eV and Γ. They were interpolated to 4×4×4 wavevectors, with the long-ranged forces of the Born charges. A mode's diffusivity sums its couplings to the others by the heat flux, and we gave that sum's delta function a Gaussian's standard deviation of 1.3 meV, which is four spacings of the lower half of the modes. The modes have Bose–Einstein statistics, and the structure is frozen at every temperature. Anharmonicity, the long free paths of sound waves, any electrons' heat and a film's interfaces are left out.", "known_error": "It usually reads low, and it failed its check on films. For about 55 bulk oxide glasses at room temperature, it gave a median 0.8 of the measured value, and 0.65 to 1.1 for eight in ten. About a quarter of those were measured as diffusivities, which we multiplied by our own heat capacities. For 19 oxide and nitride films the median was 0.8 too, but that range was 0.5 to 1.6, and it predicted the changes between one laboratory's films no better than assuming none. In–Zn and In–Ga–Zn oxides read 0.45 to 0.75, and no oxide of Hf or Zr could be checked. Other temperatures are nearly unchecked, and the cold values can be much lower still, as Si₃N₄'s was at 100 K.", "at_300_k_w_per_m_k": 0.82, "along_x_y_and_z_at_300_k_w_per_m_k": [0.813, 0.838, 0.808], "by_temperature_w_per_m_k": {"100 K": 0.447, "150 K": 0.602, "200 K": 0.702, "250 K": 0.77, "300 K": 0.82, "400 K": 0.886, "500 K": 0.927, "600 K": 0.954}}, "dielectric_response": {"method": "Perturbation theory in r²SCAN+rVV10 by our DFT code, on a shifted 2×2×2 mesh, with the ions' part from the harmonic modes at Γ. One soft mode can dominate that part in a cell.", "known_error": "These weren't themselves checked against measurements. In 356 oxide cells both constants were a median 2% above those of a method in VASP, whose static constant erred by about 25% against measured oxides. That one was 1.6 to 1.8 times too high for five of nine films with much La or Zr, and only 0.4 to 0.6 of the four highest measured constants, those of Nb₂O₅, SrTa₂O₆, LaLuO₃ and a bismuth borate.", "electronic_dielectric_constant": 2.61, "static_dielectric_constant": 8.25, "mean_born_charges_e": {"Ca": 2.35, "O": -1.75, "Si": 3.08}}, "run_times": ["r²SCAN+rVV10 relaxation, perturbation theory with a field and Allen–Feldman sums in our DFT code (101 atoms): 390 s on 16 vCPUs (AMD EPYC)."]}